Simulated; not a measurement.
{"material": "amorphous Al₃₆La₃₃Hf₃₁ oxynitride with 26% N", "family": "amorphous high-κ oxides", "design": {"base": "Al", "second": "Hf", "second_percent": 31, "third": "La", "third_percent": 33, "fourth": null, "fourth_percent": 0, "nitrogen": 26}, "nominal_atomic_percent": {"Al": 14.61, "Hf": 12.58, "La": 13.39, "N": 15.45, "O": 43.97}, "method": "One cell of this glass, which learned potentials quenched from the melt and DFT then relaxed. One cell's values scatter about the glass's. Springs kept the hot anions from pairing. So fast a quench leaves more disorder than a real glass has, and the composition may really crystallise or unmix. VASP then calculated the cells in r²SCAN+rVV10 at one k-point, without spin. A cell counts as relaxed if no force is over 0.15 eV/Å. A learned potential proposes how the ions follow a strain or a field, and directions in which it slides are pinned. That can leave one cell's modulus a fifth too high. The moduli are Voigt's averages, an upper bound. Neighbours are counted within 1.32 times the cation's usual distance to its three nearest anions, and their means are over the cations. The mean bond length averages each kind of bond's median. The formation energy is from the elements' crystals and molecules, whose runs had their own cutoff and k-meshes, with no correction. The electrons' responses are plain r²SCAN's. The spectrum is of independent electrons on a finer mesh, with the empty bands raised by HSE06's shift. Tauc's line is fitted where α is 30,000 to 200,000 per cm, and no gap is given where it ends well below the cells' lowest transitions. The index is at 633 nm, from ε∞ in a finite field, with that spectrum's dispersion.", "check_against_measurements": {"summary": "Against measurements on dense films and bulk glasses of oxides and oxynitrides, this method's mean error, and its root-mean-square error in a change, were: density 1% low and 5% (45 cases); Young's modulus 18% low and 21% (29 cases); index 1% high and 3% (34 cases); dielectric constant κ 3% low and 37% (76 cases); Tauc gap 13% low and 23% (31 cases, and 1 with no value). Over amorphous materials of all sorts, they were 1% high and 2% for 50 bond lengths, and 1% high and 13% for 53 coordination numbers. No formation energy or thermal conductivity was compared.", "properties": {"density": {"bar": "met", "least_change_taken_as_resolved": "12%"}, "Young's modulus": {"bar": "missed, with an error in a change of 21% (23% among films), against a bar of 11% and 64% for predicting no change", "least_change_taken_as_resolved": "26%"}, "refractive index": {"bar": "missed, with an error in a change of 4.1% among films, against a bar of 3.5% and 19% for predicting no change", "least_change_taken_as_resolved": "7%"}, "dielectric constant κ": {"bar": "missed, with an error in a change of 37% (45% among films), against a bar of 15% and 90% for predicting no change", "least_change_taken_as_resolved": "57%"}, "Tauc gap": {"bar": "missed, with an error in a change of 23%, against a bar of 9% and 39% for predicting no change", "least_change_taken_as_resolved": "26%"}, "mean bond length": {"bar": "missed, with an error in a change of 2.7% among films, against a bar of 2% and 22% for predicting no change", "least_change_taken_as_resolved": "4%"}, "mean coordination number": {"bar": "missed, with an error in a change of 13% (15% among films), against a bar of 10% and 69% for predicting no change", "least_change_taken_as_resolved": "17%"}}}, "known_limit": "In the comparison with measurements, five of nine films with much La or Zr had a calculated κ of 1.6 to 1.8 times the measured one, though two of LaLuO₃ had a third too little. So a rise in κ that comes from adding either may not be real.", "atoms_in_the_cell": {"Al": 14, "Hf": 12, "La": 13, "N": 15, "O": 42}, "density_g_per_cm3": 6.358, "youngs_modulus_gpa": 91.106, "mean_coordination": 5.41, "mean_bond_length_angstrom": 2.181, "formation_energy_ev_per_atom": -2.98, "static_dielectric_constant": 18.235, "refractive_index": 2.096, "tauc_gap_ev": 4.127, "bulk_modulus_gpa": 98.519, "shear_modulus_gpa": 33.846, "electronic_dielectric_constant": 4.22, "hse06_gap_between_levels_at_gamma_ev": 3.827, "failures": [], "structure_from_the_learned_potential": {"cubic_cell_side_angstrom": 11.088, "positions_angstrom": {"Al": [[3.669, 4.292, 2.102], [8.466, 6.982, 4.88], [9.073, 3.059, 10.257], [1.058, 10.695, 3.252], [10.474, 6.7, 7.554], [8.048, 0.143, 7.417], [6.322, 6.581, 0.795], [0.057, 0.767, 0.643], [6.255, 2.187, 8.652], [6.384, 1.481, 5.241], [8.886, 6.975, 2.106], [8.374, 0.794, 10.685], [5.709, 3.649, 10.884], [6.543, 8.481, 6.907]], "Hf": [[4.291, 5.191, 7.992], [10.69, 0.583, 8.38], [2.43, 5.535, 10.821], [10.428, 6.148, 10.85], [5.77, 0.776, 0.343], [4.693, 10.625, 8.013], [0.55, 3.883, 8.419], [9.557, 0.967, 4.36], [9.988, 9.54, 5.952], [4.324, 1.473, 3.043], [5.09, 7.856, 9.457], [1.793, 5.787, 5.782]], "La": [[7.709, 5.572, 8.646], [6.919, 9.48, 3.186], [2.733, 2.069, 10.043], [3.479, 8.928, 1.271], [8.582, 8.92, 9.987], [0.741, 3.532, 2.286], [2.498, 2.234, 5.568], [0.764, 7.101, 2.804], [9.842, 3.959, 5.458], [5.026, 6.595, 4.453], [3.17, 9.534, 5.096], [1.51, 8.56, 9.048], [7.145, 4.045, 2.785]], "N": [[7.1, 7.056, 2.34], [2.258, 5.459, 1.782], [8.813, 0.084, 9.116], [7.294, 2.253, 10.251], [0.7, 4.568, 10.403], [5.667, 3.923, 8.896], [2.893, 2.943, 3.084], [9.654, 0.603, 6.447], [6.487, 1.109, 7.146], [1.174, 6.825, 7.356], [7.97, 2.184, 4.401], [5.545, 2.375, 1.473], [5.791, 6.787, 7.705], [3.729, 9.489, 9.461], [9.81, 7.172, 9.166]], "O": [[0.497, 10.065, 4.803], [3.694, 5.058, 6.083], [6.949, 7.21, 10.295], [8.071, 9.505, 6.937], [4.713, 7.21, 0.364], [1.229, 1.894, 8.303], [1.403, 1.86, 0.721], [8.971, 4.754, 10.408], [9.997, 2.651, 8.82], [5.062, 4.945, 2.954], [3.456, 6.578, 9.232], [9.972, 4.973, 7.553], [9.661, 1.788, 0.343], [4.619, 8.643, 3.334], [2.636, 0.335, 3.772], [9.953, 5.526, 1.798], [3.25, 0.248, 6.833], [10.846, 0.382, 2.363], [9.525, 7.596, 3.62], [2.578, 7.217, 4.588], [8.03, 5.293, 4.767], [3.936, 4.038, 0.211], [1.598, 9.269, 2.416], [4.965, 1.107, 9.533], [1.102, 3.904, 6.441], [8.849, 10.183, 4.296], [5.771, 0.182, 4.111], [1.25, 7.248, 11.009], [6.962, 7.872, 5.21], [0.315, 10.889, 10.271], [5.004, 9.29, 6.477], [0.361, 5.374, 4.385], [7.469, 10.796, 0.663], [6.32, 9.352, 8.691], [2.703, 4.08, 8.754], [6.61, 4.876, 0.578], [0.037, 9.779, 7.652], [0.026, 2.314, 4.333], [4.892, 2.385, 4.843], [4.456, 10.988, 1.497], [9.612, 7.858, 0.766], [9.565, 7.437, 6.223]]}}, "structure_relaxed_by_dft": {"cubic_cell_side_angstrom": 11.079, "positions_angstrom": {"Al": [[3.674, 4.346, 2.102], [8.454, 6.962, 4.901], [9.081, 3.045, 10.245], [1.033, 10.701, 3.247], [10.43, 6.654, 7.58], [8.023, 0.141, 7.371], [6.339, 6.623, 0.793], [0.017, 0.688, 0.647], [6.258, 2.194, 8.627], [6.351, 1.49, 5.201], [8.916, 6.978, 2.15], [8.376, 0.792, 10.65], [5.713, 3.637, 10.885], [6.531, 8.474, 6.894]], "Hf": [[4.307, 5.205, 7.992], [10.652, 0.572, 8.352], [2.447, 5.544, 10.802], [10.451, 6.121, 10.908], [5.783, 0.763, 0.286], [4.703, 10.646, 7.979], [0.554, 3.876, 8.447], [9.527, 0.958, 4.314], [9.963, 9.511, 5.923], [4.321, 1.489, 2.983], [5.115, 7.898, 9.454], [1.784, 5.749, 5.82]], "La": [[7.693, 5.568, 8.757], [6.885, 9.463, 3.167], [2.771, 2.118, 10.081], [3.425, 8.952, 1.198], [8.693, 8.946, 10.005], [0.742, 3.506, 2.237], [2.556, 2.272, 5.528], [0.783, 7.111, 2.875], [9.819, 3.927, 5.472], [5.009, 6.585, 4.459], [3.202, 9.58, 5.028], [1.5, 8.531, 9.026], [7.195, 4.083, 2.748]], "N": [[7.131, 7.06, 2.341], [2.263, 5.501, 1.796], [8.764, 0.089, 9.06], [7.299, 2.257, 10.234], [0.719, 4.508, 10.473], [5.651, 3.922, 8.892], [2.9, 2.973, 3.041], [9.651, 0.597, 6.42], [6.461, 1.117, 7.108], [1.151, 6.697, 7.439], [7.948, 2.187, 4.359], [5.546, 2.377, 1.413], [5.802, 6.785, 7.702], [3.723, 9.507, 9.467], [9.828, 7.127, 9.215]], "O": [[0.494, 10.032, 4.788], [3.694, 5.016, 6.086], [6.98, 7.292, 10.307], [8.044, 9.505, 6.871], [4.744, 7.278, 0.378], [1.225, 1.869, 8.41], [1.428, 1.696, 0.719], [9.007, 4.726, 10.476], [9.98, 2.64, 8.798], [5.095, 4.964, 2.926], [3.508, 6.59, 9.258], [9.913, 4.939, 7.58], [9.667, 1.777, 0.334], [4.6, 8.619, 3.295], [2.601, 0.384, 3.731], [9.941, 5.494, 1.86], [3.273, 0.29, 6.783], [10.774, 0.353, 2.375], [9.537, 7.601, 3.672], [2.553, 7.24, 4.679], [8.031, 5.273, 4.731], [3.944, 4.087, 0.233], [1.59, 9.281, 2.415], [4.964, 1.126, 9.488], [1.094, 3.849, 6.466], [8.804, 10.176, 4.275], [5.707, 0.186, 4.084], [1.27, 7.241, 10.987], [6.945, 7.844, 5.2], [0.123, 10.731, 10.299], [4.987, 9.276, 6.448], [0.365, 5.362, 4.427], [7.476, 10.773, 0.64], [6.31, 9.377, 8.636], [2.699, 4.121, 8.771], [6.603, 4.925, 0.502], [11.077, 9.731, 7.646], [11.069, 2.332, 4.26], [4.881, 2.411, 4.79], [4.457, 10.99, 1.447], [9.682, 7.84, 0.822], [9.528, 7.411, 6.264]]}}, "run_times": ["melt and quench on the learned potential PET-MAD-S 1.6 (with VASP's single points, to correct its pressure), 6 runs (96 to 101 atoms): 7,631 to 8,719 s each on 4 vCPUs (AMD EPYC).", "r²SCAN+rVV10 relaxation in VASP, 6 runs (96 to 101 atoms): 594 to 1,578 s each on 16 vCPUs (AMD EPYC, Intel Xeon).", "r²SCAN response to a field in VASP, 4 runs (96 to 99 atoms): 1,276 to 2,830 s each on 16 vCPUs (AMD EPYC, Intel Xeon).", "r²SCAN+rVV10 force constants in VASP, 4 runs (96 to 99 atoms): 608 to 2,273 s each on 16 vCPUs (AMD EPYC, Intel Xeon).", "r²SCAN+rVV10 elastic constants in VASP, 6 runs (96 to 101 atoms): 1,323 to 3,138 s each on 16 vCPUs (AMD EPYC, Intel Xeon).", "HSE06 levels in VASP, 4 runs (96 to 99 atoms): 352 to 442 s each on 16 vCPUs (AMD EPYC).", "r²SCAN optical spectrum in VASP, 4 runs (96 to 99 atoms): 651 to 1,446 s each on 16 vCPUs (AMD EPYC, Intel Xeon)."]}